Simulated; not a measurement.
{"formula": "C6H8N2O3S", "space_group": "P2_1/c", "property": "relaxed structure and formation energy", "method": {"name": "r²SCAN+rVV10", "program": "dft", "known_error": "On molecular and organic crystals with hydrogen in our tests, none with a Hubbard U, it put 14 formation energies 0.1 eV per atom below their measured enthalpies, and made volumes 5% too small, on average. Its competing phases and elements may have used any of our builds. Put on one zero, their energies agreed within 0.13 meV per atom in nine of ten, but about one magnetic run in fifty ended in another state."}, "notes": ["The hull is built from a list of measured and predicted phases of these elements, in the same method. Most of those were relaxed by a learned potential and then loosely by DFT, which in a few left the potential's cell as it was.", "The formation energy leaves out zero-point energy, which matters with so much hydrogen, and in our tests those of compounds rich in N–H bonds lay 0.06 to 0.19 eV per atom below their measured enthalpies.", "The cohesive energy is relative to free atoms, and not to free molecules.", "An organic compound can lie far above the hull and still keep, since its bonds change only over high barriers.", "The groups are judged by their atoms' distances, and leave out bonds to metals.", "A label such as C1 counts that element's sites, in the structure's order.", "The formation energy is relative to graphite, H₂ molecules, O₂ molecules, N₂ molecules and orthorhombic S₈.", "Our list of phases has no other structure of this formula, so none was compared.", "In a crystal of molecules, the gap in r²SCAN+rVV10 was typically 35 to 45% narrower than by G₀W₀ in our tests."], "values": {"formation_energy_eV_per_atom": -0.4, "energy_above_hull_meV_per_atom": 170, "cohesive_energy_eV_per_atom": 4.71, "band_gap_eV": 3.6, "gap_is_direct": false, "least_direct_gap_eV": 3.61, "density_g_per_cm3": 1.71, "volume_Å3_per_atom": 9.15, "magnetic_order": "none", "covalent_groups_of_non_metals_per_formula_unit": {"C6H8N2O3S": 1}, "dimensions_of_bonding": 0, "is_polar": false, "nearest_neighbours_Å": {"H–N": 1.01, "C–H": 1.08, "C–N": 1.37, "C–C": 1.38, "O–S": 1.46}, "neighbours": {"C1 and C4": "2 C at 1.38 to 1.41 Å and 1 N at 1.37 to 1.46 Å", "C2, C5 and C6": "1 H at 1.08 Å and 2 C at 1.38 to 1.41 Å (C–C–C 120 to 122°)", "C3": "2 C at 1.39 Å (120° apart) and 1 S at 1.76 Å", "H1 and H3": "1 N at 1.04 Å, facing 1 O at 1.70 to 1.73 Å (N–H···O 165 to 175°)", "H2, H6 and H7": "1 C at 1.08 Å", "H4": "1 N at 1.01 Å, facing 1 O at 2.52 Å (N–H···O 130°)", "H5": "1 N at 1.03 Å, facing 1 O at 1.77 Å (N–H···O 155°)", "H8": "1 N at 1.01 Å, facing 1 O at 2.07 Å (N–H···O 148°)", "O1, O2 and O3": "1 S at 1.46 to 1.49 Å", "N1": "3 H (1 at 1.03 and 2 at 1.04 Å) and 1 C at 1.46 Å", "N2": "2 H at 1.01 Å (113° apart) and 1 C at 1.37 Å", "S": "3 O (2 at 1.46 and 1 at 1.49 Å) and 1 C at 1.76 Å"}, "lowest_mixture_of_other_formulas": [{"formula": "(NH4)2SO4", "space_group": "Pna2_1", "share_of_atoms": 0.562, "formation_energy_eV_per_atom": -0.92, "structure_is_from": "the Materials Project"}, {"formula": "C", "share_of_atoms": 0.3}, {"formula": "(NH4)2S", "space_group": "Fm-3m", "share_of_atoms": 0.138, "formation_energy_eV_per_atom": -0.377, "structure_is_from": "OQMD"}], "energy_above_that_mixture_meV_per_atom": 170}, "measured": ["Measured at 295 K: a = 5.602 Å, b = 8.413 Å, c = 16.221 Å and β = 95.61° (Liu et al., Acta Crystallographica E, 2010; COD 2228275). The relaxed volume is 3.8% smaller. In the measured cell, the relaxed fractional coordinates put every atom but H within 0.20 Å of its measured place, and every H within 0.34 Å. A measured place of H is often rough, above all where it was found with X-rays, which hardly see H and put it too near the atom that it is bonded to.", "Measured: volume 9.51 Å³/atom (295 K, diffraction)."], "structure": {"cell": {"a": 5.355, "b": 8.466, "c": 16.184, "beta": 93.95}, "sites": [["C", "4e", 0.0477, 0.1824, 0.401], ["C", "4e", 0.0991, 0.675, 0.4564], ["C", "4e", 0.1199, 0.2354, 0.5459], ["C", "4e", 0.1732, 0.7278, 0.6036], ["C", "4e", 0.1928, 0.1636, 0.4743], ["C", "4e", 0.2423, 0.6575, 0.5298], ["H", "4e", 0.0101, 0.0112, 0.3088], ["H", "4e", 0.1604, 0.6209, 0.4005], ["H", "4e", 0.1336, 0.1865, 0.2776], ["H", "4e", 0.2624, 0.7474, 0.7291], ["H", "4e", 0.3021, 0.0572, 0.3373], ["H", "4e", 0.3614, 0.0929, 0.4753], ["H", "4e", 0.4135, 0.5891, 0.5323], ["H", "4e", 0.4223, 0.6096, 0.6793], ["O", "4e", 0.1304, 0.1724, 0.703], ["O", "4e", 0.4231, 0.1323, 0.1598], ["O", "4e", 0.4825, 0.0893, 0.6259], ["N", "4e", 0.1263, 0.1062, 0.3263], ["N", "4e", 0.3258, 0.7125, 0.6747], ["S", "4e", 0.306, 0.216, 0.6391]], "relaxed_in": "r²SCAN+rVV10", "before_relaxation": {"source": "a measured one from the Crystallography Open Database", "space_group": "P2_1/c", "cell": {"a": 5.602, "b": 8.413, "c": 16.221, "beta": 95.61}, "sites": [["C", "4e", 0.0532, 0.1841, 0.4034], ["C", "4e", 0.0764, 0.6832, 0.4519], ["C", "4e", 0.1329, 0.2272, 0.5491], ["C", "4e", 0.1567, 0.7246, 0.5998], ["C", "4e", 0.1963, 0.16, 0.4764], ["C", "4e", 0.2178, 0.6597, 0.5253], ["H", "4e", 0.012, 0.033, 0.3111], ["H", "4e", 0.1207, 0.6392, 0.403], ["H", "4e", 0.132, 0.185, 0.2858], ["H", "4e", 0.2597, 0.7381, 0.7182], ["H", "4e", 0.266, 0.065, 0.3377], ["H", "4e", 0.3348, 0.0988, 0.4769], ["H", "4e", 0.357, 0.5995, 0.5253], ["H", "4e", 0.426, 0.6408, 0.6726], ["O", "4e", 0.1572, 0.1608, 0.7052], ["O", "4e", 0.4413, 0.1506, 0.1625], ["O", "4e", 0.4779, 0.0716, 0.6274], ["N", "4e", 0.1219, 0.1112, 0.3273], ["N", "4e", 0.2985, 0.6978, 0.6727], ["S", "4e", 0.3192, 0.2015, 0.642]]}}, "notes_on_the_results": {"notes": ["DFT reaches this structure both by itself and after a learned potential has taken the relaxation's first steps. No distortion of lower symmetry was looked for, except any that an order of spins or orbitals brings, so the crystal may be unstable against one.", "The strongest bonds, judged by their lengths, form separate C₆H₈O₃N₂S groups, and the shortest contact between those is H–O at 1.70 Å. Between atoms other than H it is O–N at 2.74 Å.", "No moments survive from a start with parallel spins.", "The band gap is indirect, from a point near k = (0.4, 0, −0.5) to the zone-boundary point k = (0.5, 0.5, 0). The least direct gap lies at the zone-boundary point k = (0.5, 0, 0). Here k is in the reciprocal axes of the conventional cell."]}, "run_times": {"relaxation_and_ground_state": ["The learned potential PET-MAD, first guess at the structure, which DFT may not use (80 atoms): 56 s on 4 vCPUs (AMD EPYC).", "r²SCAN+rVV10 single point, 2 runs (80 atoms, 12 k-points, spin-polarised): 16 to 29 s each on 16 vCPUs (Intel Xeon).", "r²SCAN+rVV10 relaxation, 4 runs (80 atoms): from 22 s (12 k-points, 6 steps) to 80 s (12 k-points, 13 steps) on 16 vCPUs (Intel Xeon), summing to 2.9 min.", "r²SCAN+rVV10 single point with band energies, 2 runs (80 atoms, 12 k-points): 16 s (bands at 21 k-points) and 35 s (bands at 46 k-points) on 16 vCPUs (Intel Xeon).", "Together these used 76 vCPU-minutes."]}}